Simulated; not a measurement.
{"formula": "P", "space_group": "Cmce", "property": "Raman spectrum", "method": {"name": "harmonic modes at Γ, from force constants by displacements in r²SCAN+rVV10", "program": "The DFT code, with our own scripts for the modes and their symmetries", "known_error": "In our tests on 8 metals, half of 23 measured Raman lines were met within 2.1%, but three were 13 to 15% off."}, "notes": ["The lines' areas aren't calculated.", "The k-points can move a metal's low modes far: in our tests a denser mesh raised one by half in one metal, and made a large imaginary one real in another."], "caution": "Some of these results are doubtful; see the notes after them.", "structure": {"cell": {"a": 3.302, "b": 10.695, "c": 4.467}, "sites": [["P", "8f", 0, 0.0991, 0.0851]], "relaxed_in": "r²SCAN+rVV10", "starting_structure": "a measured one from the Crystallography Open Database"}, "values": {"lines_allowed_by_symmetry": 6, "strongest_line_cm-1": null, "strongest_line_percent_of_area": null, "strongest_line_efficiency_1e-9_per_cm_per_sr": null, "total_efficiency_1e-9_per_cm_per_sr": null, "lines": [{"frequency_cm-1": 197, "symmetry": "B1g"}, {"frequency_cm-1": 234, "symmetry": "B3g"}, {"frequency_cm-1": 353, "symmetry": "Ag"}, {"frequency_cm-1": 431, "symmetry": "B3g", "kinetic_energy_and_motion": "stretches P–P"}, {"frequency_cm-1": 443, "symmetry": "B2g", "kinetic_energy_and_motion": "stretches P–P"}, {"frequency_cm-1": 469, "symmetry": "Ag", "kinetic_energy_and_motion": "stretches P–P"}], "optical_modes_by_where_symmetry_allows_them": {"Raman": "2Ag + B1g + B2g + 2B3g", "infrared": "B1u + B2u", "neither Raman nor infrared": "Au"}}, "measured": ["The measured highest Raman-active phonon that isn't an LO mode is 467 cm⁻¹, by Raman scattering, on exfoliated flakes (Liu et al., arXiv:1505.07061, 2015).", "A measured frequency includes anharmonicity, which a harmonic one leaves out, and a mode that the measurement doesn't see can lie higher."], "ground_state": {"method": "r²SCAN+rVV10", "program": "dft", "energy_above_hull_meV_per_atom": 0, "magnetic_order": "none"}, "notes_on_the_results": {"notes": ["This crystal's measured lines, matched by symmetry and order, are from Liu et al. (arXiv:1505.07061).", "In r²SCAN+rVV10 the crystal has no gap, so any laser would be in resonance.", "In its harmonic spectrum, by frozen waves, a mode at Γ or on the zone's boundary is too soft, beside the calculation's noise, to be sure of its frequency or that it's real.", "The remaining notes are on the crystal's structure and ground state.", "The ground state's bands, in r²SCAN+rVV10, touch or overlap only slightly, and that functional can close a real gap."]}, "run_times": {"this_property": ["r²SCAN+rVV10 finite-difference Γ-point phonons with their ground state (4 atoms, 2,560 k-points): 75 s on 16 vCPUs (AMD EPYC)."]}}